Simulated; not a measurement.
{"formula": "KBaBi", "space_group": "P6_3/mmc", "property": "refractive index and optical absorption", "method": {"name": "r²SCAN with spin–orbit coupling, by independent particles, with the shift that would give HSE06's gap without the coupling, and without excitons, local fields or phonons", "program": "dft", "known_error": "In our tests it missed 15 measured gaps of compounds of Tl, Pb or Bi by 0.4 eV on average, mostly too low, and eight refractive indices were 4% too high."}, "notes": ["Each transition is smeared by 0.1 eV, which limits how well an onset is placed.", "The remaining notes are on the crystal's structure and ground state.", "The ground state's two gaps alone don't show whether spin–orbit coupling has inverted the bands.", "Without spin–orbit coupling, the gap in r²SCAN+rVV10 of a compound of Pb, Bi or Po can be far wider than the real one, as it is in PbTe and Bi₂Te₃.", "With spin–orbit coupling a gap in r²SCAN+rVV10 is usually too narrow, unless the bands are inverted, so it needn't be nearer the real one than the gap without."], "structure": {"cell": {"a": 6.083, "c": 7.486}, "sites": [["K", "2a", 0, 0, 0], ["Ba", "2c", "1/3", "2/3", 0.25], ["Bi", "2d", "1/3", "2/3", 0.75]], "relaxed_in": "r²SCAN+rVV10", "starting_structure": "a calculated one from the Open Quantum Materials Database"}, "values": {"refractive_index_at_long_wavelengths": 3.21, "electronic_permittivity": 10.3, "refractive_index_at_589_nm": 3.73, "refractive_index_at_589_nm_by_polarisation": {"across c": 3.85, "along c": 3.5}, "birefringence_at_long_wavelengths": 0.126, "birefringence_at_589_nm": 0.35, "abbe_number": null, "onset_of_direct_absorption_at_1_per_μm_eV": 0.83, "onset_above_band_gap_eV": 0.61, "onset_of_direct_absorption_at_10_per_μm_eV": 1.49, "direct_absorption_at_589_nm_per_μm": 26, "efficiency_of_an_ideal_solar_cell_0.5_μm_thick_by_direct_absorption_percent": 1.7}, "ground_state": {"method": "r²SCAN+rVV10", "program": "dft", "energy_above_hull_meV_per_atom": 0, "magnetic_order": "none"}, "notes_on_the_results": {"notes": ["Every transition is moved down by 0.05 eV, which without the coupling would make the least direct gap 0.36 eV, as in HSE06. The coupling narrows r²SCAN's least direct gap by 0.13 eV, to 0.28 eV, which the shift makes 0.22 eV. It narrows r²SCAN's band gap by 0.13 eV, and the same change turns the 0.36 eV in HSE06 into 0.22 eV.", "Direct absorption that is under 1 per μm, but can still matter in a thick piece, begins at the least direct gap of 0.22 eV.", "Some polarisation reaches 1 per μm at 0.78 eV, and at 0.95 eV all of them do, a spread of 0.16 eV. By axis, it is first reached at 0.95 eV across c and 0.78 eV along c.", "Up to 7 eV, the mean ε₂, smoothed by 0.1 eV, has a peak of 12 at 2.4 eV.", "Light of 589 nm lies above the direct gap, so the index there is the real part of a complex one, which we haven't tested and which can change fast with the wavelength. The mean index doesn't rise from 656 nm to 486, where it is 3.54 and 3.02, so it has no Abbe number.", "Sunlight (AM1.5G) offers 69.0 mA/cm² above the band gap of 0.22 eV, of which a film 500 nm thick on a mirror, with no reflection at its front, absorbs 58.7. With only the radiative loss of a perfect absorber with that gap, a film's efficiency would be 1.7%.", "Without the coupling, by the same functional and shift, absorption would reach 1 per μm at 1.12 eV, which is 0.76 eV above its band gap of 0.36 eV; the spread between polarisations would be 0.34 eV; at 589 nm the absorption would be 21 per μm and the index 3.69; a film's efficiency would be 5.2%.", "The onsets share the error of HSE06's gap. In our tests on 27 semiconductors to which it gave under 1 eV, HSE06 missed the measured gap by 0.2 eV on average."]}, "run_times": {"this_property": ["r²SCAN single point, 2 runs (6 atoms): 6 s (48 k-points) and 11 s (180 k-points) on 4 vCPUs.", "r²SCAN single point with band energies, 2 runs (6 atoms, 5×5×5 k-mesh): 7 s (bands at 3 k-points) and 12 s (bands at 68 k-points) on 4 vCPUs.", "HSE06 single point with band energies (6 atoms, 100 k-points, bands at 1 k-point): 13 s on 16 vCPUs (AMD EPYC).", "r²SCAN+SOC single point with band energies (6 atoms, 100 k-points, with a search for the band edges over many further k-points): 8 s on 16 vCPUs (AMD EPYC).", "r²SCAN+SOC ground state and band symmetries (6 atoms, 4×4×4 k-mesh): 20 s on 16 vCPUs (AMD EPYC).", "r²SCAN+SOC single point with independent-particle optics (6 atoms, 180 k-points, 11,520-point k-mesh for the optics, 170 bands): 6.6 min on 16 vCPUs (AMD EPYC).", "r²SCAN single point with independent-particle optics (6 atoms, 180 k-points, 11,520-point k-mesh for the optics, 85 bands): 42 s on 16 vCPUs (AMD EPYC).", "r²SCAN single point with independent-particle optics (6 atoms, 180 k-points, 85 bands, k·p interpolation between the k-points): 29 s on 4 vCPUs (AMD EPYC).", "Together these used 2.2 vCPU-hours."]}}